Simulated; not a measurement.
{"formula": "Ba2MgUO6", "space_group": "Fm-3m", "property": "Seebeck coefficient against doping and temperature", "of": {"carriers": "holes"}, "method": {"name": "Boltzmann equation at a constant relaxation time, on r²SCAN's bands with spin–orbit coupling", "program": "The DFT code and BoltzTraP2 26.3.1", "known_error": "In our only tests with gaps over 1 eV in r²SCAN, on three oxides and TiCoSb, whose gaps reach 2.2 eV, it fell short of all 14 measured coefficients, typically by a third."}, "notes": ["BoltzTraP2 interpolated the bands from 58 k-points that symmetry leaves distinct, and misses further points near the edges by about 1 meV.", "Each mass is that of one parabolic band with as many holes and the same conductivity or Seebeck coefficient.", "While one sign of carrier conducts, the coefficient depends on how the relaxation time changes with energy, and not on its length. The second set of values has scattering in proportion to the density of states, which in doped crystals missed measurements by more, nearly always falling short, and sometimes had the wrong sign.", "Doping only moves the Fermi level in the static crystal's bands, which is crude at 10²¹ per cm³. Phonon drag and polarons are left out, and whether the crystal can be so doped or so heated isn't calculated.", "The remaining notes are on the crystal's structure and ground state.", "Where empty 5f levels set the gap, that in r²SCAN can be far narrower than a hybrid functional's, and we haven't tested it against measurement.", "With spin–orbit coupling a gap in r²SCAN is usually too narrow, so it needn't be nearer the real one than the gap without."], "caution": "Some of these results are doubtful; see the notes after them.", "values": {"net_doping_per_cm3": [1e+18, 1e+19, 1e+20, 1e+21], "seebeck_coefficient_microvolt_per_K": {"300 K": [823, 625, 426, 224], "600 K": [845, 646, 448, 246], "900 K": [856, 658, 459, 258]}, "seebeck_coefficient_with_scattering_by_density_of_states_microvolt_per_K": {"300 K": [870, 671, 473, 272], "600 K": [896, 698, 499, 298], "900 K": [896, 697, 498, 296]}, "conductivity_over_relaxation_time_1e18_per_ohm_m_s": {"300 K": [0.0053, 0.053, 0.53, 5.2], "600 K": [0.0045, 0.045, 0.45, 4.4], "900 K": [0.0039, 0.039, 0.39, 3.8]}, "fermi_level_below_the_valence_band_top_eV": {"300 K": [-0.21, -0.15, -0.09, -0.02], "600 K": [-0.44, -0.32, -0.2, -0.08], "900 K": [-0.68, -0.5, -0.32, -0.13]}, "conductivity_mass_in_electron_masses": {"300 K": [5.3, 5.3, 5.3, 5.5], "600 K": [6.3, 6.3, 6.3, 6.4], "900 K": [7.1, 7.1, 7.2, 7.3]}, "seebeck_mass_in_electron_masses": {"300 K": [13, 13, 13, 12], "600 K": [7.6, 7.6, 7.5, 7.1], "900 K": [5.5, 5.5, 5.5, 5.2]}, "highest_power_factor_over_relaxation_time_1e10_W_per_m_K2_s": {"300 K": 26, "600 K": 26, "900 K": 26}, "doping_at_that_power_factor_per_cm3": {"300 K": 1e+21, "600 K": 1e+21, "900 K": 1e+21}, "seebeck_coefficient_at_that_power_factor_microvolt_per_K": {"300 K": 224, "600 K": 246, "900 K": 258}, "gap_of_these_bands_eV": 2.01}, "structure": {"cell": {"a": 8.391}, "sites": [["Ba", "8c", 0.25, 0.25, 0.25], ["Mg", "4a", 0, 0, 0], ["U", "4b", 0.5, 0.5, 0.5], ["O", "24e", 0.2518, 0, 0]], "relaxed_in": "r²SCAN", "starting_structure": "a calculated one from the Materials Project"}, "ground_state": {"method": "r²SCAN", "program": "dft", "energy_above_hull_meV_per_atom": 0, "magnetic_order": "none"}, "notes_on_the_results": {"notes": ["The holes are so heavy that they may hop rather than move in bands, which the calculation assumes.", "The bands have a gap of 2.01 eV, against a gap of 2.31 eV without spin–orbit coupling. r²SCAN puts empty f bands too low and filled ones too high, so these results would be unreliable if the narrow f bands of U lay near a band edge, which this calculation doesn't tell.", "Within 0.3 eV of their top, the valence bands have maxima at L (one valley) and at W (6 valleys, 0.25 eV lower). Valleys with a barrier of under 15 meV between them count as one.", "The highest power factor is sought among the dopings of 10¹⁷ to 10²¹ per cm³ that give the coefficient the carriers' own sign, and leave the Fermi level within 0.5 eV of the gap. At 300, 600 and 900 K it is still rising at one of those limits."]}, "run_times": {"this_property": ["r²SCAN+SOC single point with band energies, 2 runs (10 atoms, 4×4×4 k-mesh): 8 s (bands at 20 k-points) and 12 s (bands at 78 k-points) on 16 vCPUs (AMD EPYC).", "BoltzTraP2, band interpolation and Boltzmann transport (10 atoms, 9 bands, 58 irreducible k-points): 6 s on 4 vCPUs (AMD EPYC).", "BoltzTraP2, band interpolation and search for valleys (10 atoms, 9 bands, 58 irreducible k-points): 3 s on 4 vCPUs (AMD EPYC).", "Together these used 5.9 vCPU-minutes."]}}